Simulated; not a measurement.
{"formula": "NaInGeTe4", "space_group": "I-4", "property": "electric field gradients and quadrupole couplings", "method": {"name": "r²SCAN+rVV10", "program": "dft", "known_error": "In our tests on 74 crystals, 83 quadrupole couplings of various elements lay typically 10% from the measured ones, and within 25% four times in five, though small ones can be far off."}, "notes": ["The gradients are for atoms at rest. Vzz is the tensor's principal value of largest size. A coupling is the size of eQVzz/h, for the isotope's tabulated quadrupole moment Q (Stone, IAEA, INDC(NDS)-0833, 2021).", "Spin–orbit coupling is left out, which can move the gradients at and beside In and Te. In our tests it moved some heavy elements' by next to nothing, and Bi's in Bi₂Se₃ by over half.", "The remaining notes are on the crystal's structure and ground state.", "Without spin–orbit coupling, a narrow gap in r²SCAN+rVV10 of a compound of Sb, Te, Hg or Tl can be too wide as well as too narrow.", "With spin–orbit coupling a gap in r²SCAN+rVV10 is usually too narrow, so it needn't be nearer the real one than the gap without."], "caution": "Some of these results are doubtful; see the notes after them.", "values": {"sites": {"Na": {"Vzz_1e21_V_per_m2": 0.79, "asymmetry": 0.0, "isotope": "23Na", "quadrupole_coupling_size_MHz": 1.99, "highest_NQR_line_MHz": 0.994}, "In": {"Vzz_1e21_V_per_m2": 9.57, "asymmetry": 0.0, "Vzz_axis": "along c", "isotope": "115In", "quadrupole_coupling_size_MHz": 179, "highest_NQR_line_MHz": 29.8}, "Ge": {"Vzz_1e21_V_per_m2": 0.75, "asymmetry": 0.0, "isotope": "73Ge", "quadrupole_coupling_size_MHz": 3.54, "highest_NQR_line_MHz": 0.59}, "Te": {"Vzz_1e21_V_per_m2": -48.6, "asymmetry": 0.82}}}, "structure": {"cell": {"a": 6.88, "c": 10.303}, "sites": [["Na", "2a", 0, 0, 0], ["In", "2c", 0, 0.5, 0.25], ["Ge", "2b", 0, 0, 0.5], ["Te", "8g", 0.2032, 0.2329, 0.6427]], "relaxed_in": "r²SCAN+rVV10", "starting_structure": "a calculated one, made by putting other elements into a structure from the Materials Project or the Crystallography Open Database and relaxing it with the learned potential PET-OMat"}, "ground_state": {"method": "r²SCAN+rVV10", "program": "dft", "energy_above_hull_meV_per_atom": 31, "magnetic_order": "none"}, "notes_on_the_results": {"notes": ["By Löwdin's projections, In's p orbital along the axis of Vzz holds 0.54 electrons, and the two across it 0.62 each on average. These counts move charge from anions to cations, so they compare only between sites with like neighbours, and to about 0.03 electron. In our tests an imbalance of under 0.2 electron followed the gradient poorly.", "Where the asymmetry is near 1, Vzz's sign and axis say little."]}, "run_times": {"this_property": ["r²SCAN+rVV10 single point with electric field gradients (7 atoms, 200 k-points): 35 s on 4 vCPUs (Intel Xeon).", "r²SCAN+rVV10 single point (7 atoms, 200 k-points): 44 s on 4 vCPUs (Intel Xeon).", "Together these used 5.3 vCPU-minutes."]}}